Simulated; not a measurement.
{"fragment": "CH4", "formula": "CH4", "face": "PtSi(011)", "about": "Part of a network of reactions for the thermal atomic layer deposition of PtSi on itself. The slab was cut from the crystal at rev-vdW-DF2's lattice (a = 5.657, b = 3.626, c = 5.967 Å), and is 8.2 Å thick, with its lowest 50% of atoms held and Si outermost. In rev-vdW-DF2 it had the lowest surface energy of 37 endings of 9 low-index faces that aren't polar, each in its smallest cell, at chemical potentials midway between those of the film's equilibria with its two neighbouring solids. In rev-vdW-DF2's tests of this slab with Cl, CO and an adatom, a finer k-mesh than the energies' moved an energy of adsorption by up to 0.02 eV (1.4%), and more held layers by 0.11 eV (9.7%), where the percentages are of those energies' mean size.", "method": "Plane-wave PAW DFT. rev-vdW-DF2 made the structures and vibrations, from starts that learned potentials proposed, and r²SCAN+rVV10, optB88-vdW and RPBE are single points on those structures. optB88-vdW is close kin to rev-vdW-DF2, so their agreement shows little, and RPBE has no dispersion, so it binds large fragments too weakly. A star marks what is adsorbed. Each fragment is alone in its cell on a clean face, where a film that grows is crowded and rough. Energies are electronic, with no zero-point energy unless they say so. The slab is Pt48Si48, with its lowest 48 atoms held, in a cell of 1.58 nm² by 25 Å, with a dipole correction. Its k-mesh is 2×2 shifted for structures and 2×2 shifted for energies, which are extrapolated from a Gaussian smearing of 0.2 eV. Each energy had a search for lower electronic states. rev-vdW-DF2's also tested for a magnet, and the other methods have spin only where it found one. Free molecules and solids were relaxed in rev-vdW-DF2 too, in cells and meshes of their own, and each method has one cutoff for them and the slab. Atoms count as bonded within 1.22 times the sum of their covalent radii plus 0.1 Å, and hollows of different stacking aren't told apart. Wavenumbers are with the slab held still, so by the reduced mass the stretch of a bond to one of its atoms is too low, by up to about half where that atom is much the lighter.", "search": "The learned potential PET-MAD relaxed 32 starts, which were made by docking it at random sites. It then tried 16 changes to the lowest. Another learned potential relaxed 96 more starts. DFT relaxed 5 of the proposed structures.", "known_errors": ["Against 9 binding energies of H, O and small molecules on Ru, Rh and Ir, derived from measurements, the mean absolute error was 0.33 eV (29% of the mean size) in rev-vdW-DF2, 0.49 (43%) in r²SCAN+rVV10, 0.33 (29%) in optB88-vdW and 0.29 (25%) in RPBE. In rev-vdW-DF2, all of them were too strong. RPBE's error is mostly that of NH₃ and two alkanes, which it binds too weakly or not at all. In rev-vdW-DF2, 7 differences between them of over 0.2 eV (0.61 on average) were 25% off, and 100% had the right sign. So rev-vdW-DF2 missed our pass mark (0.2 eV and 25%, with differences under 50% off and 85% right in sign). Trends between faces are barely tested. No measured case had a halogen, a precursor or a large ligand, or was on Mo or a compound.", "A random 75 early fragments were searched again, about three times as hard and from another seed. In rev-vdW-DF2 that found a state over 0.1 eV lower (3% of a mean formation energy) in 6 of them, by at most 0.8 eV. The larger ones among them had had about 50 to 65 starts on PET-MAD, where later ones have 112."], "adsorption_energy_eV": {"reaction": "CH4(g) → CH4*", "rev-vdW-DF2": -0.14, "r²SCAN+rVV10": -0.15, "optB88-vdW": -0.19, "RPBE": 0.07, "range": "0.26 eV, 189% of their mean size (0.05 eV without RPBE)", "signs": "differ, but only by RPBE's"}, "desorption": {"about": "Whole, by detailed balance with an ideal gas, assuming that every collision sticks with no barrier, on 15 sites a nm². It may react sooner. The adsorbate's atoms vibrate harmonically on a rigid slab, with imaginary modes and those under 50 cm⁻¹ raised to that, which understates the entropy of what is loosely bound.", "°C": [200, 300, 400], "rev-vdW-DF2_zero_point_change_on_adsorbing_eV": 0.02, "free_energy_of_adsorption_at_10_Pa_eV": {"rev-vdW-DF2": [0.68, 0.84, 0.99], "r²SCAN+rVV10": [0.67, 0.82, 0.98], "optB88-vdW": [0.64, 0.79, 0.94]}, "log10_rate_constant_per_s": {"rev-vdW-DF2": [11.6, 11.6, 11.6], "r²SCAN+rVV10": [11.4, 11.5, 11.5], "optB88-vdW": [11.1, 11.2, 11.3], "range": [0.5, 0.4, 0.3]}, "unbound_at_this_structure_or_too_weakly_bound_for_a_rate_in": ["RPBE"]}, "in_rev-vdW-DF2": {"bonded": "no bond to the slab", "bonds_to_the_slab_Å": "none, and the nearest contact is 3.48 Å", "own_bonds_Å": {"C1–H2": 1.1, "C1–H3": 1.1, "C1–H4": 1.1, "C1–H5": 1.1}, "bader_charge_e": -0.02, "bader_charges_e": {"C1": -0.01, "H2": -0.0, "H3": 0.0, "H4": -0.0, "H5": -0.01}, "work_function_eV": {"clean": 5.07, "with_it": 5.05}, "largest_move_of_a_slab_atom_Å": 0.01, "wavenumbers_cm-1": "5 35 68 86 90 106 1284 1284 1287 1501 1502 2938 3041 3046 3053", "structure_Å": "C1 0.00 0.00 2.83; H2 0.95 -0.45 3.15; H3 -0.58 0.29 3.72; H4 -0.57 -0.72 2.24; H5 0.21 0.89 2.22"}, "run_times": ["a search for a fragment's poses with the learned potential PET-MAD (101 atoms): 178 s on 16 vCPUs (AMD EPYC).", "relaxations with a learned potential, and not DFT (101 atoms): 11 s on one shared H100.", "rev-vdW-DF2 relaxation of a slab, 6 runs (96 to 101 atoms): 43 to 2,960 s each on 16 vCPUs (AMD EPYC, Intel Xeon).", "rev-vdW-DF2 single point on a slab, with a search for lower electronic states, 3 runs (96 to 101 atoms): 25 to 295 s each on 16 vCPUs (AMD EPYC).", "r²SCAN+rVV10 single point on a slab, with a search for lower electronic states, 2 runs (96 to 101 atoms): 137 to 703 s each on 16 vCPUs (AMD EPYC, Intel Xeon).", "optB88-vdW single point on a slab, with a search for lower electronic states, 2 runs (96 to 101 atoms): 42 to 50 s each on 16 vCPUs (AMD EPYC).", "RPBE single point on a slab, with a search for lower electronic states, 2 runs (96 to 101 atoms): 25 to 375 s each on 16 vCPUs (AMD EPYC, Intel Xeon).", "rev-vdW-DF2 force constants of an adsorbate by finite differences in the DFT code (101 atoms): 2,341 s on 16 vCPUs (Intel Xeon)."]}